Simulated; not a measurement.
{"formula": "K3Ta2MoO9", "space_group": "C2/m", "property": "electric field gradients and quadrupole couplings", "method": {"name": "r²SCAN+U (U = 2.7 eV on Mo)", "program": "dft", "known_error": "In our tests on 74 crystals, none a known magnet or with a U, 83 quadrupole couplings lay typically 10% from the measured ones, but small ones can be far off, and in four salts with nearly degenerate d orbitals Fe's Mössbauer splittings were mostly 1.6 to 3 times too large."}, "notes": ["The gradients are for atoms at rest. Vzz is the tensor's principal value of largest size. A coupling is the size of eQVzz/h, for the isotope's tabulated quadrupole moment Q (Stone, IAEA, INDC(NDS)-0833, 2021). A site's number counts its element's sites in the structure's order.", "Spin–orbit coupling is left out, which can move the gradients at and beside Ta. In our tests it moved some heavy elements' by next to nothing, and Bi's in Bi₂Se₃ by over half.", "The gradients are those of the magnetic state, whose order, uneven filling of the orbitals or slight distortion can give a site a gradient or an asymmetry that the structure's symmetry forbids. Where it makes a site's atoms differ, the largest is given. An NQR line leaves out the hyperfine field of that order, which would split it.", "The remaining notes are on the crystal's structure and ground state.", "The gap in r²SCAN+U may be too narrow, but a U on Mo or W can also open a gap in a crystal that is really a metal.", "r²SCAN+U can choose the wrong magnetic order, or give one to a crystal that really has none.", "A U can give moments to a compound with one d electron that really has none, as it does the metal SrVO₃, and VO₂, whose ions really pair.", "With a U, an order of the d orbitals can distort a crystal far more than it really does."], "caution": "Some of these results are doubtful; see the notes after them.", "structure": {"cell": {"a": 9.732, "b": 5.643, "c": 6.897, "beta": 90.43}, "sites": [["K", "2a", 0, 0, 0], ["K", "4i", 0.3336, 0, 0.3345], ["Ta", "4i", 0.3359, 0, 0.8329], ["Mo", "2c", 0, 0, 0.5], ["O", "2b", 0, 0.5, 0], ["O", "4e", 0.25, 0.25, 0], ["O", "4i", 0.1567, 0, 0.6633], ["O", "8j", 0.0879, 0.2532, 0.3333]], "relaxed_in": "r²SCAN+U (U = 2.7 eV on Mo)", "starting_structure": "a calculated one from the Alexandria database"}, "values": {"sites": {"K1": {"Vzz_1e21_V_per_m2": -0.45, "asymmetry": 0.27, "Vzz_axis": "at 72° to its shortest bond (to O)", "isotope": "39K", "quadrupole_coupling_size_MHz": 0.66, "highest_NQR_line_MHz": 0.334}, "K2": {"Vzz_1e21_V_per_m2": -0.61, "asymmetry": 0.2, "Vzz_axis": "at 41° to its shortest bond (to O)", "isotope": "39K", "quadrupole_coupling_size_MHz": 0.886, "highest_NQR_line_MHz": 0.446}, "Ta": {"Vzz_1e21_V_per_m2": 18.5, "asymmetry": 0.03, "isotope": "181Ta", "quadrupole_coupling_size_MHz": 1420, "highest_NQR_line_MHz": 304}, "Mo": {"Vzz_1e21_V_per_m2": 0.51, "asymmetry": 0.63, "isotope": "95Mo", "quadrupole_coupling_size_MHz": 0.272, "highest_NQR_line_MHz": 0.077}, "O1": {"Vzz_1e21_V_per_m2": 3.18, "asymmetry": 0.01, "isotope": "17O", "quadrupole_coupling_size_MHz": 1.97, "highest_NQR_line_MHz": 0.591}, "O2": {"Vzz_1e21_V_per_m2": 2.6, "asymmetry": 0.88, "isotope": "17O", "quadrupole_coupling_size_MHz": 1.61, "highest_NQR_line_MHz": 0.435}, "O3": {"Vzz_1e21_V_per_m2": 2.03, "asymmetry": 0.03, "isotope": "17O", "quadrupole_coupling_size_MHz": 1.26, "highest_NQR_line_MHz": 0.377}, "O4": {"Vzz_1e21_V_per_m2": 4.2, "asymmetry": 0.72, "isotope": "17O", "quadrupole_coupling_size_MHz": 2.6, "highest_NQR_line_MHz": 0.72}}}, "ground_state": {"method": "r²SCAN+U", "program": "dft", "energy_above_hull_meV_per_atom": 32, "magnetic_order": "antiferromagnetic"}, "notes_on_the_results": {"notes": ["Where the asymmetry is near 1, Vzz's sign and axis say little.", "The remaining notes are on the crystal's structure and ground state.", "The crystal's relaxation began in space group P-3m1 with 15 atoms in the primitive cell, and didn't keep that symmetry.", "The electrons with a U may settle in several states, and this is the lowest that a search found in this cell."]}, "run_times": {"this_property": ["r²SCAN+U single point with electric field gradients (30 atoms, 120 k-points, spin-polarised): 47 s on 16 vCPUs (AMD EPYC)."]}}